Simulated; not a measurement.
{"formula": "Sm3SbO7", "space_group": "Cmcm", "property": "electronic permittivity and Born charges", "method": {"name": "HSE06 perturbation theory, with the ions held, on the structure from r²SCAN", "program": "our DFT code", "known_error": "In our tests of HSE06 on 19 crystals without moments, the electronic permittivity was typically 2% from the measured one, and at worst 35% too low, but no tested crystal had 4f in the core."}, "notes": ["The indices and the reflectance, at normal incidence, hold well below the gap and above the vibrations, and the polarisability is by Clausius and Mossotti's relation. A single permittivity is a mean over directions, and the single index and the reflectance follow from the mean electronic permittivity. The principal indices are listed lowest first, and the birefringence is their spread.", "Tensors have x along a and y in the plane of a and b, and a Born tensor is that of the atom at its site's listed position, with a row for each direction of the field. An element's sites are numbered in the structure's order.", "The structure's stability wasn't tested in HSE06.", "The values leave out spin–orbit coupling.", "The remaining notes are on the crystal's structure and ground state.", "Sm is calculated as trivalent, with its 4f electrons held in the core, so their moment and levels are left out. Its PAW file is pslibrary's, regenerated with an added f projector that was set by agreement with VASP.", "Sm's empty 4f level may really lie below the conduction band, and narrow the gap.", "The gap in r²SCAN is usually too narrow, unless a real 4f level lies inside it.", "The ground state's values with spin–orbit coupling are our DFT code's without it, plus the changes that VASP finds in r²SCAN, since our DFT code can't add it with our PAW files that hold 4f electrons in the core."], "caution": "Some of these results are doubtful; see the notes after them.", "structure": {"cell": {"a": 7.566, "b": 10.726, "c": 7.614}, "sites": [["Sm", "4a", 0, 0, 0], ["Sm", "8g", 0.2338, 0.2667, 0.25], ["Sb", "4b", 0, 0.5, 0], ["O", "4c", 0, 0.1353, 0.25], ["O", "4c", 0, 0.4362, 0.25], ["O", "4c", 0, 0.8703, 0.25], ["O", "16h", 0.1925, 0.3772, 0.5289]], "relaxed_in": "r²SCAN", "starting_structure": "a calculated one from the Materials Project"}, "values": {"electronic_permittivity": 3.86, "refractive_index": 1.96, "principal_refractive_indices": [1.962, 1.963, 1.968], "birefringence": 0.006, "reflectance_below_the_gap": 0.106, "electronic_polarisability_Å3_per_formula_unit": 18.0, "electronic_permittivity_tensor": [[3.85, 0, 0], [0, 3.87, 0], [0, 0, 3.85]], "born_charges_e": [{"site": "Sm1", "mean": 4.0, "tensor": [[3.74, 0, 0], [0, 3.77, 0.14], [0, 0.04, 4.5]]}, {"site": "Sm2", "mean": 3.94, "tensor": [[3.85, 0.22, 0], [0.34, 4.15, 0], [0, 0, 3.81]]}, {"site": "Sb", "mean": 4.88, "tensor": [[4.99, 0, 0], [0, 4.79, -0.38], [0, -0.74, 4.87]]}, {"site": "O1", "mean": -2.69, "tensor": [[-2.76, 0, 0], [0, -2.83, 0], [0, 0, -2.5]]}, {"site": "O2", "mean": -2.29, "tensor": [[-1.71, 0, 0], [0, -2.03, 0], [0, 0, -3.12]]}, {"site": "O3", "mean": -2.67, "tensor": [[-2.91, 0, 0], [0, -2.48, 0], [0, 0, -2.61]]}, {"site": "O4", "mean": -2.28, "tensor": [[-2.26, 0.44, -0.1], [0.43, -2.38, 0.12], [-0.17, 0.2, -2.19]]}]}, "ground_state": {"method": "r²SCAN", "program": "our DFT code", "energy_above_hull_meV_per_atom": 0, "magnetic_order_without_4f_moments": "none"}, "notes_on_the_results": {"notes": ["The field's k-mesh was a little too coarse. So HSE06's response is corrected by two thirds of the change that r²SCAN shows from that mesh to a converged one, since HSE06's electronic permittivity changed by about that share in our tests. Uncorrected, the mean electronic permittivity is 3.80."]}, "run_times": {"this_property": ["Our DFT code, HSE06 single point (22 atoms, 8 k-points): 41 s on 16 vCPUs (AMD EPYC).", "Our DFT code, HSE06 DFPT permittivity and Born charges with their ground state (22 atoms, 8 k-points): 7.0 min on 16 vCPUs (AMD EPYC).", "Our DFT code, r²SCAN DFPT permittivity and Born charges with their ground state (22 atoms, 8 k-points): 2.0 min on 4 vCPUs (AMD EPYC).", "Our DFT code, r²SCAN DFPT permittivity and Born charges with their ground state (22 atoms, 36 k-points, 144-point k-mesh for the field's response in a reduced basis): 2.2 min on 16 vCPUs (AMD EPYC).", "Together these used 2.8 vCPU-hours."]}}